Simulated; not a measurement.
{"formula": "SrY5In3", "space_group": "P6_3/mcm", "property": "orbital make-up of the electronic states", "method": {"name": "r²SCAN, with Löwdin's projections of the states", "program": "our DFT code", "known_error": "In our tests on 61 crystals, our DFT code and VASP agreed within 0.05 eV on a centre and 1 point on a share nine times in ten, but another choice of orbitals often changes a share by 10 to 60% of itself, and typically moves a centre by 0.1 eV, or by 0.3 for an early metal's d and 0.7 for a metal's p."}, "notes": ["Our DFT code projects the states on free atoms' orbitals, made orthogonal by Löwdin's method, and our own script averages over energy, so counts and shares are approximate.", "A shell's centre is the mean energy of the middle 80% of its filled states, over all its element's atoms, and its marks are the means around their 10% and 90% points. Its count includes its share of the bonds, so a formally empty shell has one too.", "Energies are from the Fermi level, and states are counted down to −17 eV. A shell may have gaps between its marks, so its centre is a mean and needn't be a level. Weight in a distant band can pull a mark far out, and the centre too.", "Densities of states are of both spins, and are converged to about 5%, except beside narrow peaks and in dips. Those at the Fermi level are averaged over about 0.1 eV, so beside a steep edge they take in its tail.", "The rest of the states lies in shells that aren't named, such as most elements' outer s, or in no orbital, as between the atoms. Most metals' empty p shells aren't projected on, so their neighbours' counts and shares take in part of that weight.", "The empty d shell of Sr is projected on for the shares, and not for the counts.", "The d shells of Sr and Y are wide enough to take in part of the neighbours' states, so their weight in the filled states and at the Fermi level can be too high.", "These states are calculated without spin–orbit coupling, which would split In 5p.", "The remaining notes are on the crystal's structure and ground state.", "r²SCAN can give a metal moments that are too large, or that the real one lacks, and can choose the wrong order."], "caution": "The crystal's structure or ground state is in some doubt; see the notes after the results.", "structure": {"cell": {"a": 9.416, "c": 6.904}, "sites": [["Sr", "2b", 0, 0, 0], ["Y", "4d", "1/3", "2/3", 0], ["Y", "6g", 0.3352, 0, 0.25], ["In", "6g", 0.6623, 0, 0.25]], "relaxed_in": "r²SCAN", "starting_structure": "a calculated one from the Alexandria database"}, "values": {"filled_shells": {"Y 4d": {"electrons_per_atom": 2.0, "centre_eV": -1.37, "lower_mark_eV": -4.3, "upper_mark_eV": -0.2}, "In 5s": {"electrons_per_atom": 1.2, "centre_eV": -5.6, "lower_mark_eV": -6.3, "upper_mark_eV": -4.1}, "In 5p": {"electrons_per_atom": 2.8, "centre_eV": -1.55, "lower_mark_eV": -2.9, "upper_mark_eV": -0.6}}, "states_at_the_fermi_level_per_eV_per_atom": 0.44, "mean_states_per_eV_per_atom_in_ranges_from_the_fermi_level": {"−1.5 to 0 eV": 0.88, "−0.3 to 0 eV": 0.63, "0 to 0.3 eV": 0.63, "0 to 1.5 eV": 0.87}, "shares_at_the_fermi_level_percent": {"Y 4d": 77, "In 5p": 12, "Sr 4d": 5, "the rest": 5}, "states_at_the_fermi_level_per_eV_per_atom_of_its_element": {"Sr 4d": 0.21, "Y 4d": 0.61, "In 5s": 0.006, "In 5p": 0.15}}, "ground_state": {"method": "r²SCAN", "program": "our DFT code", "energy_above_hull_meV_per_atom": 40, "magnetic_order": "ferromagnetic", "kind_of_order_is_decided_in_this_method": false}, "notes_on_the_results": {"notes": ["Within 1.5 eV of the Fermi level the density of states, per eV and atom and averaged over about 0.1 eV, is highest (1.53) at −0.85 eV. It stays above half of that from −1.58 to −0.63 eV, which reaches beyond those 1.5 eV. Within 1.5 eV of the Fermi level it is lowest (0.44) at the Fermi level.", "The remaining notes are on the crystal's structure and ground state.", "The magnetic order is undecided, since the lowest states are too close to rank with confidence.", "A distortion to a lower symmetry shifts atoms by up to 0.06 Å, which is averaged out in the structure that is given."]}, "run_times": {"this_property": ["Our DFT code, r²SCAN single point with density of states, 2 runs (36 atoms, 75 k-points, 320-point k-mesh for the density of states, spin-polarised): 10 to 12 min each on 16 vCPUs (AMD EPYC).", "Of these, the runs added for the analysis of the shells (methods run: r²SCAN) used 2.8 vCPU-hours.", "Of these, the runs added for the analysis of the Fermi level (methods run: r²SCAN) used 3.1 vCPU-hours.", "A calculation may also rest on runs that weren't added for it."]}}